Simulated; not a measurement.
{"formula": "PdPtB", "space_group": "Fdd2", "property": "Bader charges", "method": {"name": "r²SCAN, with Bader's analysis of the density", "program": "our DFT code", "known_error": "In our tests on over 100 crystals, our DFT code's and VASP's mean charges of an element differed by 0.01 e in the median, and by about 0.3 e at most, in perchlorates, where our DFT code's match a calculation with all the electrons."}, "notes": ["A Bader charge is not an oxidation state: in a salt it's usually smaller, and in an alloy it also counts how the atoms share the space.", "Our own script averages the atoms' charges, and gives any maximum of the density on a bond between two like atoms of a non-metal or metalloid to those atoms.", "Electrons between the atoms, as in an electride, count as an atom's unless the density has a maximum there.", "The values leave out spin–orbit coupling."], "caution": "The crystal's structure or ground state is in some doubt; see the notes after the results.", "values": {"mean_charges_e": {"Pd": 0.02, "Pt": -0.34, "B": 0.32}, "mean_basin_volumes_Å3": {"Pd": 15.2, "Pt": 16.5, "B": 6.4}}, "structure": {"cell": {"a": 8.733, "b": 10.408, "c": 6.715}, "sites": [["Pd", "16b", 0.0767, 0.1204, 0], ["Pt", "16b", 0.0195, 0.1314, 0.4262], ["B", "16b", 0.0501, 0.2279, 0.7065]], "relaxed_in": "r²SCAN", "starting_structure": "a calculated one, made by putting other elements into a structure from the Materials Project or the Crystallography Open Database and relaxing it with the learned potential PET-OMat"}, "ground_state": {"method": "r²SCAN", "program": "our DFT code", "energy_above_hull_meV_per_atom": 21, "magnetic_order": "none"}, "notes_on_the_results": {"notes": ["The remaining notes are on the crystal's structure and ground state.", "The crystal lies 21 meV per atom above another structure of this formula, one from Alexandria in space group Pmn2_1."]}, "run_times": {"this_property": ["Our DFT code, r²SCAN single point with Bader charges (12 atoms, 576 k-points): 74 s on 4 vCPUs (Intel Xeon)."]}}